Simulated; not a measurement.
{"formula": "CaYCuTeSe2", "space_group": "Cmcm", "property": "self-trapping of a carrier as a small polaron", "of": {"carrier": "hole"}, "method": {"name": "r²SCAN+rVV10 supercell at one k-point, searched from several distortions in PBEsol, with the carrier's self-interaction avoided by taking its energy from an orbital of the distorted, neutral cell and its forces from a run with a twentieth of it", "program": "VASP 6.6.1, with our DFT code for the permittivities", "known_error": "In 34 cases in oxides and halides, of which only three were free holes, it agreed with measurement on whether a carrier traps itself."}, "notes": ["A starting distortion around a single atom was calculated for Cu, Te and Se, and for no other element.", "Only a few of the crystal's bonds and sites were distorted, so a trap elsewhere isn't ruled out.", "The values leave out spin–orbit coupling.", "The remaining notes are on the crystal's structure and ground state.", "r²SCAN+rVV10 puts Cu's and Ag's filled d levels too high, so such a compound's gap is typically 0.6 to 1.1 eV too narrow, and can close."], "values": {"trapping_energy_eV": 0.0}, "structure": {"cell": {"a": 4.034, "b": 13.549, "c": 11.07}, "sites": [["Ca", "4c", 0, 0.2187, 0.25], ["Y", "4a", 0, 0, 0], ["Cu", "4c", 0, 0.5242, 0.25], ["Te", "4c", 0, 0.9013, 0.25], ["Se", "8f", 0, 0.3648, 0.5766]], "relaxed_in": "r²SCAN+rVV10", "starting_structure": "a calculated one from the Open Quantum Materials Database"}, "ground_state": {"method": "r²SCAN+rVV10", "program": "our DFT code", "energy_above_hull_meV_per_atom": 41, "magnetic_order": "none"}, "notes_on_the_results": {"notes": ["The supercell has 60 atoms, and its images lie 11.1 Å apart. In that cell, at one mean-value k-point, away from Γ, VASP relaxed six starting distortions with PBEsol, in which none bound the hole, and then the likeliest of them with r²SCAN+rVV10. In r²SCAN+rVV10, at that k-point, the undistorted cell's highest filled orbital is 43% on Cu, 26% on Te and 24% on Se, counting only what lies within spheres about the atoms.", "No self-trapped hole was found. From the likeliest starting structure it spread too far to count as localised in both functionals, even when the forces that it exerts on the atoms were artificially increased. So the trapping energy is given as 0. A large polaron, wider than the cell, isn't ruled out."]}, "run_times": {"this_property": ["Our DFT code, r²SCAN single point, 2 runs (12 atoms): 12 s (40 k-points) and 36 s (144 k-points) on 4 vCPUs (AMD EPYC).", "Our DFT code, r²SCAN single point with band energies, 2 runs (12 atoms, 40 k-points): 16 s (bands at 4 k-points) and 27 s (bands at 52 k-points) on 4 vCPUs (AMD EPYC).", "Our DFT code, r²SCAN DFPT Γ-point phonons, permittivity and Born charges with their ground state (12 atoms, 96 k-points, further k-points of its own for the field's response): 2.7 min on 16 vCPUs (Intel Xeon)."]}}